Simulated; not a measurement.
{"material": "amorphous Al₀.₅Ti₀.₅O₁.₅N₀.₁₇ on monolayer MoS₂", "family": "amorphous insulators on monolayer channels", "design": {"channel": "MoS2", "host": "Ti", "guest": "Al", "share": 0.5, "nitrogen": 0.1}, "what": "one periodic stack of amorphous Al₀.₅Ti₀.₅O₁.₅N₀.₁₇ and monolayer MoS₂, with two interfaces", "formula": "Al24Mo12Ti24H8N8O76S24", "method": "A stack is periodic, with one perfect trigonal prismatic sheet of 12 formula units between the two faces of a film of the insulator. The film was melted and quenched alone by the learned potential PET-MAD, with every mass set to 25 u, and four hydrogens on each face, which extra anions balance (two H₂O in an oxide). Restraints kept it within 21 Å, the anions apart, and each hydrogen on an anion near its face. That potential, with D3's dispersion, laid the sheet on the film and set the stack's height. Then r²SCAN+rVV10 relaxed its atoms for up to about eight steps at Γ, and r²SCAN at one other k-point lined up the sheet and the film's middle by the potentials at their atoms. The insulator's edges are medians over 6 cells of the glass alone, which PET-MAD quenched and r²SCAN relaxed. They are from PBE0 with 1/ε∞ of exact exchange, in one snapshot of PET-MAD's zero-point and 300 K vibrations. The sheet is cut from the 2H crystal, as r²SCAN+rVV10 relaxes that. Its edges are the free sheet's in HSE06, each moved as spin–orbit coupling moves r²SCAN's. The code is our DFT code, but for the crystal, the spin–orbit shifts and the glass's ε∞, which are VASP's.", "check_against_measurements": {"summary": "This method failed its check, against 20 barriers for holes by photoemission on MoS₂ and WS₂ of one or more layers. A change of insulator was 1.31 eV off (root mean square), where 0.5 was allowed and predicting no change gives 1.28. The values were 1.0 eV off, and the worst, one each of TiO₂ and ZnO, 2.5 eV. Three changes of channel on silica were 0.95 eV off, against 0.57. Six conduction edges by internal photoemission were from 0.4 eV too low to 1.4 eV too high. These figures are from before hydrogen was tethered to the anions in the melt. The channel's gap, which the barrier for electrons subtracts, is unchecked, as are the density, the permittivity and the bonds.", "properties": {}}, "caveats": ["The barriers rest on the dipoles of the film's faces, which the potential and the assumed amount of hydrogen set, and the standard errors leave that out. The potential feels no long-range field, and nothing keeps a film unpolarised. So a stack's barriers are for the film's middle, between faces whose own can differ by 2 eV. An insulator that is grown on a sheet may meet it quite differently, and its screening of the sheet's gap isn't included.", "A stack has a gap if r²SCAN gives it over 0.3 eV at its one k-point. The others are averaged in, and the mean is unsound if they are the majority.", "By our own rule, a cell is partly crystallised if its cations' strongest Bragg peak is over half a perfect crystal's. Glassy ones have 0.15 to 0.4 of it, and some lie between.", "The hybrid's gaps of these glasses can miss those of real films by about 2 eV either way. Silica's is 9.9 eV against a measured 8.9 (Afanas'ev and Stesmans, 2000).", "The quick quench leaves defects in some films, such as molecules of water, or silicon with under four anions."], "against_photoemission": "This very pair wasn't compared. In the check's Al₂O₃ on monolayer MoS₂, the insulator's conduction edge over the channel's valence edge is 0.31 eV above one group's measured value, and the barrier for holes is 0.61 eV below one group's measured value. In the check's Al₂O₃ on multilayer MoS₂, the barrier for holes is within 0.1 eV of the median of 2 series of measurements (whose values span 0.0 eV). In the check's TiO₂ on monolayer MoS₂, the barrier for holes is within 0.1 eV of one group's measured value. In the check's TiO₂ on multilayer MoS₂, the barrier for holes is 2.49 eV above one group's measured value. Those two groups' measurements conflict by about 2.5 eV, once the calculated change with thickness is allowed for. In the check's Al₀.₅₇Hf₀.₄₃O₁.₇₂ on multilayer MoS₂, the barrier for holes is 0.18 eV below one group's measured value. In the check's Al₀.₇₁Hf₀.₂₉O₁.₆₅ on multilayer MoS₂, the barrier for holes is 0.25 eV below one group's measured value. Nitrogen moves the valence edge, and this design may miss by another amount.", "this_stack": {"electron_barrier_ev": 0.975, "hole_barrier_ev": 1.801, "r2scan_gap_at_one_k_point_ev": 1.989}, "mean_of_all_stacks": {"electron_barrier_ev": 1.05, "hole_barrier_ev": 1.733, "percent_with_a_gap": 100.0}, "partly_crystallised": false, "strongest_bragg_peak_of_the_cations": 0.204, "closest_pair_across_without_hydrogen": {"atoms": "S–O", "angstrom": 2.93}, "hydrogens_on_no_anion": 0, "oxygens_with_two_or_more_hydrogens": 1, "quench_ps": 15.0, "structure_from_learned_potential": {"lattice_angstrom": [[11.0, 0.0, 0.0], [-5.5, 9.526, 0.0], [0.0, 0.0, 26.573]], "sites_fractional": [["Mo", 0.1731, 0.6614, 0.0639], ["S", 0.8404, 0.3303, 0.0053], ["S", 0.8387, 0.3284, 0.1223], ["Mo", 0.3397, 0.9961, 0.0634], ["S", 0.0054, 0.6628, 0.0065], ["S", 0.0063, 0.6633, 0.1225], ["Mo", 0.1737, 0.1627, 0.0635], ["S", 0.8398, 0.8286, 0.0048], ["S", 0.8395, 0.83, 0.122], ["Mo", 0.339, 0.4943, 0.0637], ["S", 0.0077, 0.1636, 0.0048], ["S", 0.0066, 0.1619, 0.122], ["Mo", 0.5055, 0.8286, 0.0628], ["S", 0.1738, 0.4949, 0.0059], ["S", 0.1731, 0.4953, 0.1226], ["Mo", 0.5056, 0.3285, 0.0636], ["S", 0.1731, 0.996, 0.0051], ["S", 0.1739, 0.9972, 0.1222], ["Mo", 0.6722, 0.6619, 0.0636], ["S", 0.3398, 0.3289, 0.0051], ["S", 0.3393, 0.3284, 0.1222], ["Mo", 0.8408, 0.9961, 0.0629], ["S", 0.5054, 0.6612, 0.0048], ["S", 0.5046, 0.6618, 0.1215], ["Mo", 0.6729, 0.1629, 0.0631], ["S", 0.338, 0.8282, 0.0049], ["S", 0.3394, 0.8295, 0.1217], ["Mo", 0.8383, 0.4948, 0.0644], ["S", 0.5061, 0.1626, 0.005], ["S", 0.5064, 0.1623, 0.1217], ["Mo", 0.0067, 0.8306, 0.064], ["S", 0.6728, 0.4952, 0.0055], ["S", 0.6711, 0.4955, 0.1225], ["Mo", 0.0065, 0.3289, 0.0639], ["S", 0.6732, 0.9963, 0.0046], ["S", 0.6746, 0.9964, 0.1206], ["O", 0.5425, 0.8151, 0.3167], ["O", 0.1608, 0.7375, 0.8269], ["O", 0.0125, 0.7481, 0.5251], ["O", 0.0576, 0.9493, 0.3439], ["Ti", 0.3268, 0.9093, 0.8184], ["O", 0.567, 0.6945, 0.6917], ["N", 0.6502, 0.5744, 0.5793], ["O", 0.874, 0.2948, 0.2577], ["Al", 0.7995, 0.347, 0.4755], ["Ti", 0.8097, 0.262, 0.5877], ["O", 0.9958, 0.2096, 0.498], ["Al", 0.4187, 0.4377, 0.7897], ["O", 0.8013, 0.429, 0.7266], ["O", 0.8097, 0.1034, 0.5669], ["Al", 0.8987, 0.374, 0.7645], ["O", 0.5419, 0.9, 0.6034], ["Ti", 0.8848, 0.6005, 0.6816], ["O", 0.0515, 0.4165, 0.7282], ["O", 0.3749, 0.9836, 0.5623], ["N", 0.332, 0.0271, 0.8665], ["O", 0.673, 0.0688, 0.2971], ["O", 0.5113, 0.5372, 0.4765], ["O", 0.269, 0.0004, 0.7728], ["Ti", 0.56, 0.6559, 0.3401], ["Al", 0.0557, 0.3571, 0.6667], ["O", 0.3828, 0.2382, 0.7012], ["Ti", 0.8281, 0.0633, 0.497], ["Ti", 0.4786, 0.3382, 0.3054], ["Ti", 0.8966, 0.7837, 0.353], ["O", 0.6052, 0.1551, 0.3715], ["O", 0.4776, 0.3281, 0.3732], ["O", 0.2279, 0.2871, 0.439], ["O", 0.911, 0.9509, 0.7326], ["O", 0.0741, 0.0399, 0.8266], ["O", 0.3133, 0.1834, 0.2838], ["O", 0.8858, 0.2892, 0.6471], ["Ti", 0.4993, 0.757, 0.7485], ["O", 0.1052, 0.2228, 0.6738], ["O", 0.9575, 0.6027, 0.6227], ["O", 0.9404, 0.6674, 0.3227], ["Al", 0.0066, 0.6772, 0.7885], ["O", 0.4962, 0.9141, 0.804], ["Ti", 0.5078, 0.9648, 0.3377], ["O", 0.1771, 0.4073, 0.2851], ["Ti", 0.9963, 0.5787, 0.3872], ["O", 0.2818, 0.5948, 0.4651], ["Ti", 0.9427, 0.8029, 0.4772], ["O", 0.4631, 0.8801, 0.4025], ["N", 0.5328, 0.526, 0.2882], ["Al", 0.5409, 0.2424, 0.4101], ["O", 0.8093, 0.2017, 0.7847], ["O", 0.0288, 0.6918, 0.7238], ["O", 0.1826, 0.4744, 0.6285], ["O", 0.3887, 0.9819, 0.6675], ["O", 0.5641, 0.1675, 0.7374], ["O", 0.8336, 0.9495, 0.6422], ["Al", 0.1088, 0.1491, 0.4766], ["Ti", 0.2956, 0.0422, 0.703], ["O", 0.7602, 0.8518, 0.8253], ["N", 0.8361, 0.4182, 0.5444], ["Al", 0.987, 0.6944, 0.2542], ["N", 0.6449, 0.4255, 0.6537], ["O", 0.5083, 0.6306, 0.7964], ["O", 0.6959, 0.6486, 0.3852], ["Ti", 0.6526, 0.4058, 0.5796], ["O", 0.1779, 0.6578, 0.3784], ["O", 0.2599, 0.3785, 0.5364], ["O", 0.6709, 0.3899, 0.4451], ["Al", 0.3113, 0.4849, 0.5893], ["O", 0.9478, 0.9771, 0.4643], ["Al", 0.6505, 0.544, 0.4405], ["O", 0.5872, 0.4639, 0.7651], ["Al", 0.6907, 0.6539, 0.2505], ["Al", 0.6137, 0.6669, 0.5279], ["Ti", 0.2071, 0.9956, 0.2991], ["O", 0.9621, 0.732, 0.4155], ["O", 0.9544, 0.5045, 0.8111], ["O", 0.5284, 0.9245, 0.2242], ["Ti", 0.3694, 0.1126, 0.5208], ["Ti", 0.6942, 0.9065, 0.263], ["O", 0.1977, 0.6736, 0.5571], ["Ti", 0.6872, 0.6389, 0.8162], ["Ti", 0.64, 0.0637, 0.7643], ["O", 0.4895, 0.2858, 0.5451], ["Ti", 0.3835, 0.779, 0.5509], ["O", 0.8253, 0.6367, 0.2279], ["O", 0.0681, 0.593, 0.2489], ["O", 0.7651, 0.7923, 0.3043], ["N", 0.6499, 0.5536, 0.8712], ["O", 0.892, 0.7392, 0.8001], ["O", 0.7171, 0.8568, 0.5352], ["Ti", 0.6031, 0.5701, 0.6466], ["O", 0.1374, 0.9971, 0.6706], ["O", 0.9163, 0.415, 0.341], ["N", 0.6529, 0.9357, 0.7258], ["O", 0.3189, 0.6899, 0.7369], ["O", 0.7902, 0.7022, 0.6805], ["O", 0.6295, 0.3164, 0.287], ["Al", 0.93, 0.9196, 0.7969], ["O", 0.4007, 0.4404, 0.636], ["O", 0.3083, 0.4249, 0.7379], ["Al", 0.2513, 0.1124, 0.8278], ["O", 0.9465, 0.4721, 0.4416], ["Ti", 0.6027, 0.3432, 0.7201], ["Al", 0.3344, 0.6884, 0.4091], ["O", 0.7596, 0.6751, 0.4849], ["O", 0.4711, 0.8704, 0.4963], ["O", 0.8575, 0.043, 0.2381], ["O", 0.3494, 0.9569, 0.3181], ["Al", 0.2937, 0.3278, 0.6837], ["O", 0.3484, 0.2883, 0.8232], ["O", 0.4126, 0.6, 0.3797], ["O", 0.446, 0.6471, 0.5602], ["Al", 0.5414, 0.0086, 0.4534], ["Al", 0.716, 0.9341, 0.5931], ["O", 0.1967, 0.0767, 0.5093], ["O", 0.0813, 0.5434, 0.913], ["N", 0.7257, 0.1447, 0.4694], ["O", 0.4483, 0.1073, 0.4563], ["O", 0.1152, 0.8747, 0.2506], ["Al", 0.0033, 0.0359, 0.6765], ["Ti", 0.3116, 0.4486, 0.4745], ["O", 0.6288, 0.1983, 0.604], ["Al", 0.109, 0.5589, 0.85], ["Al", 0.0135, 0.612, 0.5602], ["Al", 0.2183, 0.5142, 0.7566], ["O", 0.2058, 0.499, 0.8206], ["Ti", 0.0343, 0.4419, 0.2821], ["Al", 0.7473, 0.8443, 0.6976], ["Al", 0.49, 0.0254, 0.6144], ["O", 0.6465, 0.768, 0.2192], ["Ti", 0.7453, 0.26, 0.3094], ["H", 0.4854, 0.8597, 0.1965], ["H", 0.8882, 0.1414, 0.2448], ["H", 0.2779, 0.4543, 0.2819], ["H", 0.548, 0.0153, 0.2122], ["H", 0.6177, 0.4928, 0.9022], ["H", 0.3632, 0.0484, 0.9027], ["H", 0.7158, 0.8935, 0.8437], ["H", 0.036, 0.5894, 0.9281]]}, "structure_after_r2scan": {"lattice_angstrom": [[11.0, 0.0, 0.0], [-5.5, 9.526, 0.0], [0.0, 0.0, 26.573]], "sites_fractional": [["Mo", 0.1737, 0.6391, 0.0654], ["S", 0.8416, 0.3085, 0.0064], ["S", 0.8404, 0.306, 0.1242], ["Mo", 0.3404, 0.9733, 0.065], ["S", 0.0062, 0.6408, 0.0079], ["S", 0.0076, 0.6408, 0.1245], ["Mo", 0.1745, 0.1406, 0.0649], ["S", 0.8412, 0.8067, 0.0062], ["S", 0.8411, 0.8088, 0.124], ["Mo", 0.3405, 0.4731, 0.0651], ["S", 0.0085, 0.1414, 0.006], ["S", 0.0079, 0.1402, 0.1237], ["Mo", 0.5077, 0.8068, 0.0644], ["S", 0.1747, 0.4732, 0.0067], ["S", 0.174, 0.4728, 0.1243], ["Mo", 0.5073, 0.307, 0.0653], ["S", 0.1737, 0.9733, 0.0063], ["S", 0.1749, 0.9748, 0.1241], ["Mo", 0.6744, 0.6408, 0.0654], ["S", 0.3413, 0.307, 0.0062], ["S", 0.3405, 0.3068, 0.1241], ["Mo", 0.8418, 0.9741, 0.0645], ["S", 0.5077, 0.6396, 0.006], ["S", 0.5061, 0.6396, 0.1233], ["Mo", 0.6747, 0.1407, 0.0646], ["S", 0.3394, 0.8057, 0.0061], ["S", 0.3407, 0.8062, 0.1233], ["Mo", 0.84, 0.4733, 0.066], ["S", 0.507, 0.1404, 0.0063], ["S", 0.5078, 0.1395, 0.1239], ["Mo", 0.0074, 0.808, 0.0657], ["S", 0.6743, 0.4737, 0.0069], ["S", 0.6729, 0.4735, 0.1244], ["Mo", 0.0077, 0.3071, 0.0652], ["S", 0.6747, 0.974, 0.0056], ["S", 0.6756, 0.9741, 0.1226], ["O", 0.5491, 0.8269, 0.3178], ["O", 0.1601, 0.7397, 0.827], ["O", 0.0148, 0.7586, 0.5255], ["O", 0.0607, 0.9599, 0.3446], ["Ti", 0.3253, 0.9123, 0.817], ["O", 0.565, 0.7013, 0.6902], ["N", 0.6526, 0.583, 0.5804], ["O", 0.8782, 0.3052, 0.2579], ["Al", 0.8028, 0.3568, 0.4754], ["Ti", 0.8107, 0.2674, 0.5865], ["O", 0.9951, 0.2171, 0.4988], ["Al", 0.4163, 0.4409, 0.7889], ["O", 0.7984, 0.4304, 0.7262], ["O", 0.8092, 0.1073, 0.5668], ["Al", 0.8975, 0.3771, 0.7638], ["O", 0.5404, 0.9055, 0.6016], ["Ti", 0.8821, 0.6027, 0.6821], ["O", 0.0496, 0.4194, 0.7273], ["O", 0.3749, 0.9932, 0.5604], ["N", 0.3346, 0.0315, 0.8654], ["O", 0.673, 0.0787, 0.296], ["O", 0.5131, 0.5447, 0.4762], ["O", 0.2652, 0.0004, 0.7716], ["Ti", 0.5631, 0.6657, 0.3411], ["Al", 0.053, 0.3603, 0.6656], ["O", 0.3811, 0.2399, 0.7004], ["Ti", 0.8278, 0.0704, 0.4966], ["Ti", 0.4793, 0.3451, 0.3049], ["Ti", 0.8997, 0.7945, 0.3536], ["O", 0.61, 0.1651, 0.3712], ["O", 0.4784, 0.3348, 0.3725], ["O", 0.2246, 0.2979, 0.4379], ["O", 0.9107, 0.954, 0.7319], ["O", 0.0713, 0.0383, 0.8272], ["O", 0.3138, 0.1923, 0.2826], ["O", 0.8823, 0.2932, 0.6468], ["Ti", 0.4957, 0.7613, 0.7476], ["O", 0.1033, 0.2262, 0.6727], ["O", 0.9545, 0.6093, 0.6226], ["O", 0.9421, 0.6769, 0.3234], ["Al", 0.0051, 0.6795, 0.7889], ["O", 0.4919, 0.9141, 0.8023], ["Ti", 0.5114, 0.9767, 0.3376], ["O", 0.1795, 0.4156, 0.2888], ["Ti", 0.9987, 0.5888, 0.3875], ["O", 0.2872, 0.6086, 0.466], ["Ti", 0.9433, 0.8114, 0.4778], ["O", 0.4656, 0.89, 0.4025], ["N", 0.5355, 0.5351, 0.2893], ["Al", 0.5442, 0.2516, 0.4094], ["O", 0.809, 0.2052, 0.7842], ["O", 0.0265, 0.6933, 0.7242], ["O", 0.1769, 0.4767, 0.6263], ["O", 0.3887, 0.9876, 0.6656], ["O", 0.5608, 0.1681, 0.7375], ["O", 0.8318, 0.9512, 0.6412], ["Al", 0.1081, 0.1582, 0.4757], ["Ti", 0.2935, 0.0443, 0.7016], ["O", 0.756, 0.8562, 0.8225], ["N", 0.8383, 0.4268, 0.5438], ["Al", 0.9904, 0.7036, 0.255], ["N", 0.6428, 0.4272, 0.6528], ["O", 0.5061, 0.6342, 0.7943], ["O", 0.6991, 0.6598, 0.386], ["Ti", 0.6537, 0.4127, 0.5793], ["O", 0.1804, 0.6673, 0.3782], ["O", 0.2606, 0.3853, 0.5353], ["O", 0.674, 0.399, 0.4443], ["Al", 0.3101, 0.4897, 0.5891], ["O", 0.9477, 0.9858, 0.4632], ["Al", 0.6533, 0.5525, 0.4406], ["O", 0.5835, 0.4671, 0.7627], ["Al", 0.6947, 0.6622, 0.2512], ["Al", 0.6143, 0.6718, 0.5281], ["Ti", 0.2092, 0.0061, 0.2994], ["O", 0.9647, 0.7415, 0.4159], ["O", 0.9538, 0.5065, 0.8109], ["O", 0.5166, 0.9228, 0.2263], ["Ti", 0.3707, 0.1224, 0.5194], ["Ti", 0.6916, 0.9119, 0.2621], ["O", 0.197, 0.6804, 0.5567], ["Ti", 0.6841, 0.6414, 0.814], ["Ti", 0.6399, 0.0667, 0.7644], ["O", 0.492, 0.2952, 0.5436], ["Ti", 0.383, 0.7819, 0.5494], ["O", 0.8288, 0.6442, 0.2286], ["O", 0.0738, 0.6041, 0.2508], ["O", 0.7686, 0.8014, 0.3041], ["N", 0.6392, 0.5518, 0.8681], ["O", 0.8894, 0.7405, 0.8001], ["O", 0.7164, 0.8611, 0.5343], ["Ti", 0.6017, 0.5737, 0.6475], ["O", 0.1354, 0.0001, 0.6694], ["O", 0.9167, 0.4249, 0.3409], ["N", 0.6518, 0.9403, 0.7247], ["O", 0.3154, 0.6927, 0.7357], ["O", 0.7858, 0.7026, 0.6824], ["O", 0.6298, 0.3242, 0.2855], ["Al", 0.9278, 0.9212, 0.7963], ["O", 0.3979, 0.4437, 0.6357], ["O", 0.3065, 0.428, 0.7368], ["Al", 0.2489, 0.1135, 0.8273], ["O", 0.9504, 0.4812, 0.4413], ["Ti", 0.5996, 0.3433, 0.7195], ["Al", 0.3371, 0.6991, 0.4091], ["O", 0.7617, 0.6794, 0.4858], ["O", 0.4764, 0.8805, 0.4964], ["O", 0.8513, 0.0504, 0.2357], ["O", 0.3517, 0.9693, 0.3195], ["Al", 0.2916, 0.329, 0.6832], ["O", 0.3463, 0.2892, 0.8211], ["O", 0.4147, 0.6096, 0.38], ["O", 0.4459, 0.6514, 0.5601], ["Al", 0.5431, 0.0175, 0.4535], ["Al", 0.7142, 0.9375, 0.5923], ["O", 0.1977, 0.087, 0.5079], ["O", 0.082, 0.5402, 0.9127], ["N", 0.7283, 0.1547, 0.4696], ["O", 0.4506, 0.1162, 0.4553], ["O", 0.1179, 0.8841, 0.2512], ["Al", 0.0014, 0.039, 0.6756], ["Ti", 0.3127, 0.4582, 0.474], ["O", 0.6293, 0.2045, 0.602], ["Al", 0.1088, 0.56, 0.8498], ["Al", 0.0126, 0.6193, 0.5604], ["Al", 0.2161, 0.5167, 0.7556], ["O", 0.2069, 0.5027, 0.8196], ["Ti", 0.0375, 0.4516, 0.2835], ["Al", 0.7456, 0.8488, 0.6972], ["Al", 0.4895, 0.0316, 0.6123], ["O", 0.6445, 0.7714, 0.2197], ["Ti", 0.747, 0.2694, 0.3083], ["H", 0.4636, 0.8493, 0.2019], ["H", 0.8836, 0.1494, 0.2424], ["H", 0.2785, 0.4644, 0.2811], ["H", 0.5342, 0.0098, 0.2107], ["H", 0.6096, 0.4954, 0.9005], ["H", 0.3827, 0.0673, 0.8991], ["H", 0.7203, 0.8964, 0.8462], ["H", 0.0265, 0.5748, 0.9283]]}, "definitions": "The barrier for holes is the channel's valence edge less the insulator's, and that for electrons is the insulator's conduction edge less the channel's. By our own rule, the glass's valence edge passes over one filled level for every 20 anions, which in oxides usually puts it 0.2 to 0.7 eV under the highest, and with nitrogen can put it further. Its conduction edge passes over up to as many empty levels that are spread over fewer than ten atoms.", "run_times": ["r²SCAN and HSE06 on the channel in our DFT code, 2 runs (3 to 12 atoms): 8 to 30 s each on 16 vCPUs (AMD EPYC, Intel Xeon).", "melt, quench and vibrations of the glass with PET-MAD, 6 runs (112 atoms): 2,227 to 2,305 s each on 4 vCPUs (AMD EPYC).", "r²SCAN relaxation of the glass in our DFT code, 6 runs (112 atoms): 220 to 938 s each on 16 vCPUs (AMD EPYC).", "levels of the glass in our DFT code, once with HSE06 and twice with dielectric-dependent PBE0, 6 runs (112 atoms): 280 to 652 s each on 16 vCPUs (AMD EPYC).", "melt and quench of the film with PET-MAD, 16 runs (140 atoms): 2,239 to 4,542 s each on 4 vCPUs (AMD EPYC).", "relaxation of the sheet on the film with PET-MAD and D3, 16 runs (176 atoms): 409 to 1,082 s each on 4 vCPUs (AMD EPYC).", "r²SCAN+rVV10 relaxation of the stack in our DFT code, 16 runs (176 atoms): 71 to 265 s each on 16 vCPUs (AMD EPYC, Intel Xeon)."]}